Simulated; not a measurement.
{"formula": "Ni10GeB3", "space_group": "Fm-3m", "property": "electric field gradients and quadrupole couplings", "method": {"name": "r²SCAN", "program": "our DFT code", "known_error": "In our tests on 74 crystals, 83 quadrupole couplings of various elements lay typically 10% from the measured ones, and within 25% four times in five, though small ones can be far off."}, "notes": ["The gradients are for atoms at rest. Vzz is the tensor's principal value of largest size. A coupling is the size of eQVzz/h, for the isotope's tabulated quadrupole moment Q (Stone, IAEA, INDC(NDS)-0833, 2021). A site's number counts its element's sites in the structure's order."], "caution": "Some of these results are doubtful; see the notes after them.", "values": {"sites": {"Ni1": {"Vzz_1e21_V_per_m2": 2.09, "asymmetry": 0.0, "isotope": "61Ni", "quadrupole_coupling_size_MHz": 8.18, "highest_NQR_line_MHz": 4.09}, "Ni2": {"Vzz_1e21_V_per_m2": -2.52, "asymmetry": 0.59, "isotope": "61Ni", "quadrupole_coupling_size_MHz": 9.86, "highest_NQR_line_MHz": 5.21}, "Ge": {"Vzz_1e21_V_per_m2": 0.0}, "B": {"Vzz_1e21_V_per_m2": 0.06, "asymmetry": 0.0, "Vzz_axis": "along ⟨100⟩", "isotope": "11B", "quadrupole_coupling_size_MHz": 0.062, "highest_NQR_line_MHz": 0.031}}}, "structure": {"cell": {"a": 10.331}, "sites": [["Ni", "32f", 0.3807, 0.3807, 0.3807], ["Ni", "48h", 0, 0.1665, 0.1665], ["Ge", "8c", 0.25, 0.25, 0.25], ["B", "24e", 0.2731, 0, 0]], "relaxed_in": "r²SCAN", "starting_structure": "a calculated one from the Alexandria database"}, "ground_state": {"method": "r²SCAN", "program": "our DFT code", "energy_above_hull_meV_per_atom": 21, "magnetic_order": "none"}, "notes_on_the_results": {"notes": ["Among the atoms of B, Vzz lies along 3 different directions.", "By Löwdin's projections, B's p orbital along the axis of Vzz holds 0.97 electrons, and the two across it 0.98 each on average. These counts move charge from anions to cations, so they compare only between sites with like neighbours, and to about 0.03 electron. In our tests an imbalance of under 0.2 electron followed the gradient poorly.", "The gradient at Ni1 and Ni2 is less sure than the known error says. In our repeats of gradients over 0.3 × 10²¹ V/m² that passed our other checks, our DFT code's and VASP's sizes differed by over a quarter at 17 of 48 sites of Ni and 12 of 44 of Ir, against 4% of all others.", "At Ni1 and Ni2, a coarser mesh of k-points may change the gradient by up to a quarter, or by 0.04 × 10²¹ V/m² where it is small."]}, "run_times": {"this_property": ["Our DFT code, r²SCAN single point with electric field gradients, 2 runs (28 atoms): 44 s (6×6×6 k-mesh) and 53 s (7×7×7 k-mesh) on 4 vCPUs (Intel Xeon).", "Our DFT code, r²SCAN single point (28 atoms, 7×7×7 k-mesh): 79 s on 4 vCPUs (Intel Xeon).", "Together these used 12 vCPU-minutes."]}}